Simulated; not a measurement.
{"formula": "CsCrP2S7", "space_group": "C2", "property": "refractive index and optical absorption", "method": {"name": "r²SCAN by independent particles, moved to HSE06's gap, without excitons, local fields, phonons or spin–orbit coupling", "program": "dft", "known_error": "We have no test on magnets, and in our tests on 54 other crystals with direct gaps over 1.2 eV, it missed the refractive index measured below the gap by 3% on average."}, "notes": ["In a magnet one shift for all transitions is crude, and those within an ion's own shell, which colour many such crystals, are missing.", "HSE06 can open a false gap in a magnetic chalcogenide, pnictide or intermetallic compound of V, Cr, Fe, Co or Ni that is really a metal, or make a real gap far too wide: in one of our tests three times the measured one.", "The onsets share the error of HSE06's gap. In our tests on 44 magnetic insulators of 3d metals, HSE06 missed the measured gap, mostly an edge of absorption, by 0.7 eV on average, and was usually too wide.", "The remaining notes are on the crystal's structure and ground state.", "r²SCAN can choose the wrong magnetic order, or give one to a crystal that really has none."], "caution": "The crystal's structure or ground state is in some doubt; see the notes after the results.", "structure": {"cell": {"a": 8.635, "b": 9.656, "c": 6.95, "beta": 96.97}, "sites": [["Cs", "2a", 0, 0, 0], ["Cr", "2b", 0, 0.589, 0.5], ["P", "4c", 0.2007, 0.2411, 0.5715], ["S", "2b", 0, 0.1116, 0.5], ["S", "4c", 0.1419, 0.4149, 0.706], ["S", "4c", 0.1621, 0.618, 0.2425], ["S", "4c", 0.1805, 0.7591, 0.6606]], "relaxed_in": "r²SCAN", "starting_structure": "a measured one from the Crystallography Open Database"}, "values": {"refractive_index_at_long_wavelengths": 2.19, "electronic_permittivity": 4.78, "refractive_index_at_589_nm": 2.29, "refractive_index_at_589_nm_by_polarisation": {"perpendicular to the ab plane": 2.15, "along b": 2.33, "along a": 2.39}, "birefringence_at_long_wavelengths": 0.189, "birefringence_at_589_nm": 0.242, "abbe_number": 14, "onset_of_direct_absorption_at_1_per_μm_eV": 3.16, "onset_above_band_gap_eV": 0.06, "onset_of_direct_absorption_at_10_per_μm_eV": 3.78, "direct_absorption_at_589_nm_per_μm": 0, "efficiency_of_an_ideal_solar_cell_0.5_μm_thick_by_direct_absorption_percent": 2.9}, "ground_state": {"method": "r²SCAN", "program": "dft", "energy_above_hull_meV_per_atom": 0, "magnetic_order": "antiferromagnetic"}, "notes_on_the_results": {"notes": ["Every transition is moved up by 0.97 eV, which makes the least direct gap 3.16 eV, as in HSE06. The band gap in HSE06 is 3.10 eV, and without phonons nothing is absorbed between the two.", "The transition across r²SCAN's least direct gap is weak: its Kane energy 2|p|²/m is 0.08 eV, as a mean over polarisations. The first transition at that point whose mean Kane energy is 1 eV or more lies 2.17 eV higher.", "Some polarisation reaches 1 per μm at 3.16 eV, and at 3.33 eV all of them do, a spread of 0.17 eV. The first polarisation lies along b and the last at 27° from c, 90° apart.", "Up to 10 eV, the mean ε₂, smoothed, has peaks of 4.9 at 5.0 eV and 4.7 at 7.1 eV.", "Sunlight (AM1.5G) offers 1.3 mA/cm² above the band gap of 3.10 eV, of which a film 500 nm thick on a mirror, with no reflection at its front, absorbs 1.1 by direct transitions. With only the radiative loss of a perfect absorber with that gap, a film's efficiency would be 2.9%.", "The remaining notes are on the crystal's structure and ground state.", "Without a U, the gap in r²SCAN of a compound with moments on an open d shell can be several times too narrow."]}, "run_times": {"this_property": ["HSE06 single point with band energies (22 atoms, 16 k-points, bands at 6 k-points, spin-polarised): 54 s on 32 vCPUs (AMD EPYC).", "r²SCAN single point with independent-particle optics, 2 runs (22 atoms, 72 k-points, spin-polarised): 40 s (1 k-point for the optics, 49 empty bands) and 21 min (114 empty bands) on 16 vCPUs (AMD EPYC).", "Together these used 6.3 vCPU-hours."]}}